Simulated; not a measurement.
{"formula": "Pd2Au5In", "space_group": "Pbam", "property": "Mössbauer parameters", "of": {"nucleus": "197Au"}, "method": {"name": "r²SCAN", "program": "dft", "known_error": "Those of linear gold(I) were 11 to 38% too small, and those of square-planar gold(III) up to 1.9 mm/s off, most of all where the measured one is near zero."}, "notes": ["Spin–orbit coupling is left out, which can move the gradients at and beside Au and In. In our tests it moved some heavy elements' by next to nothing, and Bi's in Bi₂Se₃ by over half.", "Where the asymmetry is near 1, the signs and Vzz's axis say little."], "caution": "Some of these results are doubtful; see the notes after them.", "structure": {"cell": {"a": 5.808, "b": 11.611, "c": 4.063}, "sites": [["Pd", "4g", 0.2323, 0.3806, 0], ["Au", "2b", 0, 0, 0.5], ["Au", "4g", 0.2335, 0.129, 0], ["Au", "4h", 0.017, 0.7499, 0.5], ["In", "2d", 0, 0.5, 0.5]], "relaxed_in": "r²SCAN", "starting_structure": "a calculated one from the Alexandria database"}, "values": {"sites": {"Au1": {"isomer_shift_mm_per_s": null, "quadrupole_splitting_mm_per_s": 1.16, "Vzz_1e21_V_per_m2": 10.5, "asymmetry": 0.5, "Vzz_axis": "at 55° to its shortest bond (to Au)"}, "Au2": {"isomer_shift_mm_per_s": null, "quadrupole_splitting_mm_per_s": -0.65, "Vzz_1e21_V_per_m2": -5.53, "asymmetry": 0.83, "Vzz_axis": "at 45° to its shortest bond (to Au)"}, "Au3": {"isomer_shift_mm_per_s": null, "quadrupole_splitting_mm_per_s": 0.59, "Vzz_1e21_V_per_m2": 5.5, "asymmetry": 0.16, "Vzz_axis": "along its bonds to Au and In"}}}, "ground_state": {"method": "r²SCAN", "program": "dft", "energy_above_hull_meV_per_atom": 9, "magnetic_order": "none"}, "notes_on_the_results": {"notes": ["The parameters are for atoms at rest. Velocities are for the γ ray of 77.3 keV. The splitting has the sign of eQVzz, for the ground level's tabulated quadrupole moment Q of +547 mb (Stone, IAEA, INDC(NDS)-0833, 2021). A site's number counts its element's sites in the structure's order.", "At Au1 the isomer shift comes out as +0.39 mm/s.", "At Au1, a coarser mesh of k-points changes the quadrupole splitting by 0.08 mm/s.", "At Au2 the isomer shift comes out as +0.15 mm/s.", "At Au2, a coarser mesh of k-points changes the quadrupole splitting by 0.04 mm/s.", "At Au3 the isomer shift comes out as +0.03 mm/s.", "At Au3, a coarser mesh of k-points changes the quadrupole splitting by 0.07 mm/s.", "By Löwdin's projections in the DFT code, Au1's d orbitals hold 9.74 electrons, and dxy + dx²−y² − (dxz + dyz)/2 − dz² is +0.03, with z along the axis of Vzz; Au2's d orbitals hold 9.74 electrons, and dxy + dx²−y² − (dxz + dyz)/2 − dz² is −0.02, with z along the axis of Vzz; Au3's d orbitals hold 9.75 electrons, and dxy + dx²−y² − (dxz + dyz)/2 − dz² is +0.02, with z along the axis of Vzz. These counts move charge from anions to cations, so they compare only between sites with like neighbours, and to about 0.03 electron. A positive imbalance makes Vzz more positive, but uneven p orbitals, which aren't counted, often outweigh it.", "The isomer shift is against a source in Pt, from the density at the nucleus by a straight line that is fitted to the measured shifts of 12 sites. It misses those by nearly a fifth of their range, so the shift isn't given as a value."]}, "run_times": {"this_property": ["r²SCAN single point with electric field gradients (16 atoms, 704 k-points): 2.5 min on 4 vCPUs (Intel Xeon).", "r²SCAN single point with electric field gradients on a coarser k-mesh as a check (16 atoms, 324 k-points): 90 s on 4 vCPUs (Intel Xeon).", "r²SCAN single point (16 atoms, 324 k-points): 18 s on 16 vCPUs (AMD EPYC).", "Together these used 21 vCPU-minutes."]}}